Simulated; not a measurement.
{"series": "Ions by the loss of hfac from Cu(hfac)X, in the gas", "what_changes": "the ligand X", "about": "These values are gathered from the members' own records, and the series may have further members that aren't given here. A pair of members is compared in the methods that have both. The methods disagree on it if two put it in opposite orders, each by more than any stated margin, and it's otherwise too close to tell if one is within that margin. Signs are counted likewise. A percentage is null where the mean size is within the margin. Agreement between methods doesn't show that they're right.", "quantities": [{"quantity": "the threshold at 0 K of dissociative attachment, with the electron on what is lost, in eV", "methods_and_checks": ["A threshold is the least energy that an electron has to bring for the parts at rest, with no barrier or resonance calculated, and a negative one means that the step gives out energy. Single points in PySCF, in a triple-zeta basis with diffuse functions (quadruple zeta for CCSD(T)), on ωB97X-D3(BJ) structures, with a shared spin–orbit shift and, unless the value is vertical, zero-point energy. A member may never have been made. Each ion has the lowest form that any start reached. Other isomers weren't searched for, and may lie lower. Thresholds of attachment aren't checked against measurements."], "members": [{"member": "e⁻ + CuH(hfac) → CuH + hfac⁻ (X = H)", "ωB97M-V": -1.27, "PBE0-D3(BJ)": -1.15, "r²SCAN-D4": -0.89, "B2GP-PLYP-D3(BJ)": -1.78}, {"member": "e⁻ + CuF(hfac) → CuF + hfac⁻ (X = F)", "ωB97M-V": -0.81, "PBE0-D3(BJ)": -0.59, "r²SCAN-D4": -0.32, "B2GP-PLYP-D3(BJ)": -1.26}, {"member": "e⁻ + Cu(hfac)2 → Cu(hfac) + hfac⁻ (X = hfac, hexafluoroacetylacetonato)", "ωB97M-V": -0.85, "PBE0-D3(BJ)": -0.66, "r²SCAN-D4": -0.37, "B2GP-PLYP-D3(BJ)": -1.33}], "agreement": {"margin": 0.05, "all methods": {"on_each_member's_sign": {"agree": 3, "disagree": 0}, "on_each_pair's_order": {"agree": 2, "disagree": 0, "too_close_to_tell": 1}}, "PBE0-D3(BJ) against ωB97M-V": {"on_each_member's_sign": {"agree": 3, "disagree": 0}, "on_each_pair's_order": {"agree": 2, "disagree": 0, "too_close_to_tell": 1}, "mean_difference": 0.177, "mean_absolute_difference_as_percent_of_the_mean_size": 18.1, "mean_absolute_difference_in_changes_between_members_as_percent_of_their_mean_size": 21.7}, "r²SCAN-D4 against ωB97M-V": {"on_each_member's_sign": {"agree": 3, "disagree": 0}, "on_each_pair's_order": {"agree": 2, "disagree": 0, "too_close_to_tell": 1}, "mean_difference": 0.45, "mean_absolute_difference_as_percent_of_the_mean_size": 46.1, "mean_absolute_difference_in_changes_between_members_as_percent_of_their_mean_size": 23.9}, "B2GP-PLYP-D3(BJ) against ωB97M-V": {"on_each_member's_sign": {"agree": 3, "disagree": 0}, "on_each_pair's_order": {"agree": 2, "disagree": 0, "too_close_to_tell": 1}, "mean_difference": -0.48, "mean_absolute_difference_as_percent_of_the_mean_size": 49.1, "mean_absolute_difference_in_changes_between_members_as_percent_of_their_mean_size": 13.0}}}, {"quantity": "the threshold at 0 K of dissociative ionisation, in eV", "methods_and_checks": ["A threshold is the least energy that an electron has to bring for the parts at rest, with no barrier or resonance calculated, and a negative one means that the step gives out energy. Single points in PySCF, in a triple-zeta basis with diffuse functions (quadruple zeta for CCSD(T)), on ωB97X-D3(BJ) structures, with a shared spin–orbit shift and, unless the value is vertical, zero-point energy. A member may never have been made. Each ion has the lowest form that any start reached. Other isomers weren't searched for, and may lie lower. The check that follows covers only the members that are marked as within it. On 16 measured thresholds of dissociative ionisation (of halomethanes, three hydrides and three carbonyls), ωB97M-V is off by a mean of 0.25 eV (2.1%), which passes the limit of 3% that was set beforehand, as do its trends."], "members": [{"member": "e⁻ + CuH(hfac) → CuH⁺ + hfac + 2 e⁻ (X = H)", "ωB97M-V": 12.1, "PBE0-D3(BJ)": 12.21, "r²SCAN-D4": 12.58, "B2GP-PLYP-D3(BJ)": 12.39}, {"member": "e⁻ + CuF(hfac) → CuF⁺ + hfac + 2 e⁻ (X = F)", "ωB97M-V": 13.55, "PBE0-D3(BJ)": 13.66, "r²SCAN-D4": 13.98, "B2GP-PLYP-D3(BJ)": 13.87}, {"member": "e⁻ + Cu(hfac)2 → Cu(hfac)⁺ + hfac + 2 e⁻ (X = hfac, hexafluoroacetylacetonato)", "ωB97M-V": 12.06, "PBE0-D3(BJ)": 11.97, "r²SCAN-D4": 12.02, "B2GP-PLYP-D3(BJ)": 12.44}], "agreement": {"margin": 0.05, "all methods": {"on_each_member's_sign": {"agree": 3, "disagree": 0}, "on_each_pair's_order": {"agree": 2, "disagree": 0, "too_close_to_tell": 1}}, "PBE0-D3(BJ) against ωB97M-V": {"on_each_member's_sign": {"agree": 3, "disagree": 0}, "on_each_pair's_order": {"agree": 2, "disagree": 0, "too_close_to_tell": 1}, "mean_difference": 0.0433, "mean_absolute_difference_as_percent_of_the_mean_size": 0.8, "mean_absolute_difference_in_changes_between_members_as_percent_of_their_mean_size": 13.4}, "r²SCAN-D4 against ωB97M-V": {"on_each_member's_sign": {"agree": 3, "disagree": 0}, "on_each_pair's_order": {"agree": 2, "disagree": 0, "too_close_to_tell": 1}, "mean_difference": 0.29, "mean_absolute_difference_as_percent_of_the_mean_size": 2.5, "mean_absolute_difference_in_changes_between_members_as_percent_of_their_mean_size": 34.9}, "B2GP-PLYP-D3(BJ) against ωB97M-V": {"on_each_member's_sign": {"agree": 3, "disagree": 0}, "on_each_pair's_order": {"agree": 2, "disagree": 0, "too_close_to_tell": 1}, "mean_difference": 0.33, "mean_absolute_difference_as_percent_of_the_mean_size": 2.6, "mean_absolute_difference_in_changes_between_members_as_percent_of_their_mean_size": 6.0}}}, {"quantity": "the threshold at 0 K of dissociative attachment, with the electron on what remains, in eV", "methods_and_checks": ["A threshold is the least energy that an electron has to bring for the parts at rest, with no barrier or resonance calculated, and a negative one means that the step gives out energy. Single points in PySCF, in a triple-zeta basis with diffuse functions (quadruple zeta for CCSD(T)), on ωB97X-D3(BJ) structures, with a shared spin–orbit shift and, unless the value is vertical, zero-point energy. A member may never have been made. Each ion has the lowest form that any start reached. Other isomers weren't searched for, and may lie lower. Thresholds of attachment aren't checked against measurements."], "members": [{"member": "e⁻ + CuH(hfac) → CuH⁻ + hfac (X = H)", "ωB97M-V": 2.4, "PBE0-D3(BJ)": 2.38, "r²SCAN-D4": 2.55, "B2GP-PLYP-D3(BJ)": 2.03}, {"member": "e⁻ + CuF(hfac) → CuF⁻ + hfac (X = F)", "ωB97M-V": 2.0, "PBE0-D3(BJ)": 2.06, "r²SCAN-D4": 2.18, "B2GP-PLYP-D3(BJ)": 1.66}, {"member": "e⁻ + Cu(hfac)2 → Cu(hfac)⁻ + hfac (X = hfac, hexafluoroacetylacetonato)", "ωB97M-V": 1.65, "PBE0-D3(BJ)": 1.77, "r²SCAN-D4": 1.92, "B2GP-PLYP-D3(BJ)": 1.38}], "agreement": {"margin": 0.05, "all methods": {"on_each_member's_sign": {"agree": 3, "disagree": 0}, "on_each_pair's_order": {"agree": 3, "disagree": 0}}, "PBE0-D3(BJ) against ωB97M-V": {"on_each_member's_sign": {"agree": 3, "disagree": 0}, "on_each_pair's_order": {"agree": 3, "disagree": 0}, "mean_difference": 0.0533, "mean_absolute_difference_as_percent_of_the_mean_size": 3.3, "mean_absolute_difference_in_changes_between_members_as_percent_of_their_mean_size": 18.7}, "r²SCAN-D4 against ωB97M-V": {"on_each_member's_sign": {"agree": 3, "disagree": 0}, "on_each_pair's_order": {"agree": 3, "disagree": 0}, "mean_difference": 0.2, "mean_absolute_difference_as_percent_of_the_mean_size": 9.9, "mean_absolute_difference_in_changes_between_members_as_percent_of_their_mean_size": 16.0}, "B2GP-PLYP-D3(BJ) against ωB97M-V": {"on_each_member's_sign": {"agree": 3, "disagree": 0}, "on_each_pair's_order": {"agree": 3, "disagree": 0}, "mean_difference": -0.327, "mean_absolute_difference_as_percent_of_the_mean_size": 16.2, "mean_absolute_difference_in_changes_between_members_as_percent_of_their_mean_size": 13.3}}}]}